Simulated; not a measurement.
{"formula": "Li4AgI5", "space_group": "P3m1", "property": "orbital make-up of the electronic states", "method": {"name": "r²SCAN+rVV10, with Löwdin's projections of the states", "program": "our DFT code", "known_error": "In our tests on 61 crystals, our DFT code and VASP agreed within 0.05 eV on a centre and 1 point on a share nine times in ten, but another choice of orbitals often changes a share by 10 to 60% of itself, and typically moves a centre by 0.1 eV, or by 0.3 for an early metal's d and 0.7 for a metal's p."}, "notes": ["Our DFT code projects the states on free atoms' orbitals, made orthogonal by Löwdin's method, and our own script averages over energy, so counts and shares are approximate.", "A shell's centre is the mean energy of the middle 80% of its filled states, over all its element's atoms, and its marks are the means around their 10% and 90% points. Its count includes its share of the bonds, so a formally empty shell has one too.", "Energies are from the valence-band top, and states are counted down to −12 eV, or −17 for I 5p. A shell may have gaps between its marks, so its centre is a mean and needn't be a level. Weight in a distant band can pull a mark far out, and the centre too.", "The shares of the highest filled and the lowest empty state are means over any states that are degenerate with them. Those within 0.3 eV can differ, since a flatter band nearby can outweigh that state.", "These states are calculated without spin–orbit coupling, which would split I 5p.", "The remaining notes are on the crystal's structure and ground state.", "r²SCAN+rVV10 puts Cu's and Ag's filled d levels too high, so such a compound's gap is typically 1 to 2 eV too narrow, and can close.", "With spin–orbit coupling a gap in r²SCAN+rVV10 is usually too narrow, so it needn't be nearer the real one than the gap without."], "caution": "Some of these results are doubtful; see the notes after them.", "structure": {"cell": {"a": 4.527, "c": 36.769}, "sites": [["Li", "1a", 0, 0, 0], ["Li", "1a", 0, 0, 0.1974], ["Li", "1a", 0, 0, 0.3954], ["Li", "1a", 0, 0, 0.5934], ["Li", "1a", 0, 0, 0.7971], ["Li", "1b", "1/3", "2/3", 0.0984], ["Li", "1b", "1/3", "2/3", 0.2964], ["Li", "1b", "1/3", "2/3", 0.4944], ["Ag", "1b", "1/3", "2/3", 0.6931], ["Ag", "1b", "1/3", "2/3", 0.8961], ["I", "1a", 0, 0, 0.1224], ["I", "1a", 0, 0, 0.3205], ["I", "1a", 0, 0, 0.5185], ["I", "1a", 0, 0, 0.7221], ["I", "1a", 0, 0, 0.9251], ["I", "1b", "1/3", "2/3", 0.0235], ["I", "1b", "1/3", "2/3", 0.2214], ["I", "1b", "1/3", "2/3", 0.4195], ["I", "1b", "1/3", "2/3", 0.6167], ["I", "1b", "1/3", "2/3", 0.8196]], "relaxed_in": "r²SCAN+rVV10", "starting_structure": "a calculated one from the Alexandria database"}, "values": {"filled_shells": {"Ag 4d": {"electrons_per_atom": 9.9, "centre_eV": -2.85, "lower_mark_eV": -3.8, "upper_mark_eV": -1.1}, "I 5p": {"electrons_per_atom": 5.6, "centre_eV": -2.17, "lower_mark_eV": -3.4, "upper_mark_eV": -1.2}}, "shares_within_0.3_eV_of_the_valence_band_top_percent": {"I 5p": 69, "Ag 4d": 29, "the rest": 1}, "shares_within_0.3_eV_of_the_conduction_band_bottom_percent": {"I 5p": 10, "the rest": 90}, "shares_of_the_highest_filled_state_percent": {"I 5p": 70, "Ag 4d": 29, "the rest": 1}, "shares_of_the_lowest_empty_state_percent": {"I 5p": 7, "the rest": 92}}, "ground_state": {"method": "r²SCAN+rVV10", "program": "our DFT code", "energy_above_hull_meV_per_atom": 7, "magnetic_order": "none"}, "notes_on_the_results": {"notes": ["The rest of the states lies in shells that aren't named, such as most elements' outer s, or in no orbital, as between the atoms. At the conduction-band bottom it is so large that the named shells are a poor description. Most metals' empty p shells aren't projected on, so their neighbours' counts and shares take in part of that weight."]}, "run_times": {"this_property": ["Our DFT code, r²SCAN+rVV10 single point with density of states (20 atoms, 147 k-points, 588-point k-mesh for the density of states): 2.9 min on 16 vCPUs (Intel Xeon)."]}}